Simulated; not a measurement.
{"material": "amorphous Ca₀.₈Nb₀.₂O₁.₁₁N₀.₁₂ on 4H-SiC", "family": "amorphous insulators on GaN and silicon carbide", "design": {"channel": "4H-SiC", "host": "Ca", "guest": "Nb", "share": 0.2, "nitrogen": 0.1}, "what": "one cell of amorphous Ca₀.₈Nb₀.₂O₁.₁₁N₀.₁₂", "formula": "Ca40Nb10N6O56", "method": "Quenched from the melt with the learned potential PET-MAD, which also gave the vibrations, and relaxed with its cell in r²SCAN (our DFT code). The gap with vibrations is from one snapshot, so its difference from the gap at rest is noisy. A gap is at Γ. It passes over one filled level for every 20 anions, and up to as many empty ones that are spread over fewer than ten atoms. The optical permittivity is from r²SCAN in VASP.", "check_against_measurements": {"summary": "Barriers for holes were compared with 18 photoemission values from three groups, mostly of simple oxides on GaN. A change of insulator within one group's values was 0.63 eV off, against 1.03 eV for predicting no change, but among the metal oxides alone it was hardly better than predicting no change. Barriers for electrons failed the same check (1.6 eV off, no better than no change), and oxynitrides, the interface's own dipole and the other properties are unchecked.", "properties": {"barrier for holes": {"bar": "missed, with an error in a change of 0.63 eV, where 0.5 was allowed and predicting no change gives 1.03", "least_change_taken_as_resolved": "0.65 eV"}}, "failed": {"barrier for electrons": "an error in a change of 1.63 eV, against a bar of 0.50 and 1.60 for predicting no change"}}, "known_limit": "Against 12 measured cases on GaN and SiC, ten of this method's conduction edges were within about 0.8 eV, as often high as low. MgO's was about 3 eV too low, and that of an oxide of Al and Ti 1.5 eV too high. So a change in the barrier for electrons between insulators was no better than predicting none.", "caveats": ["By our own rule, a cell is partly crystallised if its cations' strongest Bragg peak is over half a perfect crystal's. Glassy ones have 0.15 to 0.4 of it, and some lie between.", "The hybrid's gaps of these glasses can miss those of real films by about 2 eV either way. Silica's is 9.9 eV against a measured 8.9 (Afanas'ev and Stesmans, 2000), and MgO's barriers on GaN are 2.3 eV for holes and 0.1 for electrons, against a measured 1.2 and 2.8 (Supardan and colleagues, 2019)."], "quench_ps": 14.7, "partly_crystallised": false, "gap_ev": {"r2scan": 3.072, "hse06": 3.955, "dielectric_dependent_pbe0": 5.159, "dielectric_dependent_pbe0_with_vibrations": 4.919}, "cations": {"Ca": {"anions_around": 5.35, "median_bond_angstrom": 2.362}, "Nb": {"anions_around": 4.4, "median_bond_angstrom": 1.894}}, "largest_force_left_ev_angstrom": 0.057, "structure_from_learned_potential": {"lattice_angstrom": [[12.41, 0.0, 0.0], [0.0, 12.41, 0.0], [0.0, 0.0, 12.41]], "sites_fractional": [["O", 0.0343, 0.0762, 0.5974], ["O", 0.2606, 0.0613, 0.0273], ["O", 0.5095, 0.185, 0.1215], ["Ca", 0.1798, 0.403, 0.1296], ["O", 0.2778, 0.5545, 0.1015], ["Ca", 0.0969, 0.0883, 0.0786], ["Ca", 0.9428, 0.685, 0.5554], ["O", 0.8547, 0.1138, 0.8431], ["Ca", 0.4818, 0.7655, 0.4364], ["Nb", 0.4221, 0.5205, 0.3689], ["Nb", 0.1132, 0.6557, 0.7852], ["O", 0.6499, 0.7434, 0.3348], ["N", 0.6008, 0.2581, 0.4131], ["O", 0.5441, 0.3234, 0.9556], ["O", 0.8356, 0.8763, 0.9568], ["Ca", 0.1523, 0.395, 0.3878], ["Ca", 0.431, 0.4311, 0.0672], ["Ca", 0.8976, 0.951, 0.5923], ["O", 0.1593, 0.7715, 0.7066], ["Ca", 0.2639, 0.1557, 0.8728], ["O", 0.3233, 0.429, 0.4494], ["Ca", 0.547, 0.1962, 0.5937], ["Ca", 0.5406, 0.0434, 0.2419], ["Ca", 0.3334, 0.6752, 0.9434], ["O", 0.7254, 0.4687, 0.3448], ["O", 0.3796, 0.1949, 0.5398], ["O", 0.219, 0.0157, 0.4501], ["O", 0.7797, 0.8023, 0.5618], ["Ca", 0.1364, 0.3613, 0.8789], ["Nb", 0.7119, 0.0908, 0.786], ["N", 0.1395, 0.7319, 0.2268], ["O", 0.4843, 0.5581, 0.9352], ["Ca", 0.0802, 0.8897, 0.3307], ["O", 0.6273, 0.5078, 0.1106], ["N", 0.3641, 0.6573, 0.3198], ["O", 0.4673, 0.8993, 0.3244], ["Ca", 0.3468, 0.3656, 0.6186], ["O", 0.8183, 0.3524, 0.1145], ["Ca", 0.6562, 0.8997, 0.9663], ["N", 0.9004, 0.5968, 0.1383], ["O", 0.25, 0.0214, 0.7362], ["Ca", 0.9716, 0.1456, 0.447], ["O", 0.5477, 0.94, 0.0967], ["O", 0.445, 0.1014, 0.9006], ["O", 0.0789, 0.1861, 0.9153], ["Ca", 0.7397, 0.6123, 0.2439], ["Ca", 0.6435, 0.9196, 0.5964], ["Ca", 0.584, 0.3954, 0.7989], ["Ca", 0.7067, 0.6454, 0.4881], ["N", 0.4648, 0.4261, 0.2617], ["O", 0.2824, 0.3221, 0.0063], ["O", 0.9258, 0.8664, 0.2336], ["Ca", 0.8455, 0.4919, 0.7523], ["O", 0.5308, 0.5715, 0.4651], ["Ca", 0.5294, 0.7903, 0.1964], ["Ca", 0.635, 0.4182, 0.5018], ["O", 0.6284, 0.2126, 0.7704], ["O", 0.9651, 0.3556, 0.7725], ["Nb", 0.1994, 0.1344, 0.3439], ["Nb", 0.2758, 0.68, 0.194], ["O", 0.1376, 0.2307, 0.4514], ["O", 0.8404, 0.0236, 0.4136], ["Nb", 0.9313, 0.4519, 0.1327], ["Nb", 0.7121, 0.1529, 0.4084], ["Ca", 0.1433, 0.9216, 0.5972], ["Ca", 0.4094, 0.0075, 0.4542], ["O", 0.5193, 0.3712, 0.6413], ["O", 0.1999, 0.2932, 0.7123], ["O", 0.9809, 0.6105, 0.7272], ["O", 0.8641, 0.6504, 0.3949], ["O", 0.3497, 0.8392, 0.8786], ["Ca", 0.6568, 0.3502, 0.2323], ["O", 0.1306, 0.7067, 0.9238], ["Ca", 0.006, 0.1686, 0.748], ["O", 0.7787, 0.5039, 0.5879], ["Ca", 0.013, 0.6188, 0.3111], ["O", 0.2272, 0.2778, 0.2568], ["O", 0.9156, 0.0875, 0.0478], ["Ca", 0.4134, 0.2719, 0.3702], ["O", 0.361, 0.7678, 0.102], ["O", 0.03, 0.4398, 0.2539], ["O", 0.7118, 0.1298, 0.2582], ["Nb", 0.9324, 0.9818, 0.928], ["Ca", 0.1729, 0.8987, 0.8583], ["O", 0.9957, 0.9564, 0.7911], ["N", 0.08, 0.0798, 0.2725], ["Ca", 0.3815, 0.9346, 0.0282], ["O", 0.7575, 0.0654, 0.6468], ["Ca", 0.9052, 0.2517, 0.968], ["O", 0.8282, 0.2531, 0.4511], ["O", 0.043, 0.5024, 0.4895], ["O", 0.0274, 0.4075, 0.0209], ["O", 0.0542, 0.9256, 0.0006], ["O", 0.1952, 0.5305, 0.7719], ["Ca", 0.8732, 0.0382, 0.2205], ["Ca", 0.215, 0.1472, 0.6016], ["Ca", 0.9884, 0.7715, 0.0926], ["Ca", 0.3288, 0.1903, 0.1284], ["O", 0.7081, 0.5165, 0.8719], ["Ca", 0.8142, 0.8361, 0.3749], ["O", 0.354, 0.1106, 0.2965], ["Nb", 0.5491, 0.175, 0.9774], ["O", 0.4663, 0.8819, 0.5822], ["O", 0.0172, 0.839, 0.4958], ["Nb", 0.626, 0.5811, 0.9836], ["Ca", 0.8722, 0.4391, 0.4414], ["Ca", 0.4171, 0.9407, 0.75], ["O", 0.6389, 0.7232, 0.0245], ["O", 0.6775, 0.0989, 0.9571], ["Ca", 0.0788, 0.4296, 0.6523], ["O", 0.6077, 0.0524, 0.4763], ["O", 0.6229, 0.9648, 0.7866]]}, "structure_after_r2scan": {"lattice_angstrom": [[12.481, 0.121, -0.133], [0.121, 12.237, -0.396], [-0.133, -0.396, 12.379]], "sites_fractional": [["O", 0.042, 0.063, 0.5962], ["O", 0.2651, 0.068, 0.0381], ["O", 0.5099, 0.1969, 0.1333], ["Ca", 0.1834, 0.4172, 0.1357], ["O", 0.283, 0.5612, 0.0911], ["Ca", 0.1009, 0.0879, 0.0839], ["Ca", 0.9471, 0.6691, 0.5561], ["O", 0.857, 0.1133, 0.8539], ["Ca", 0.4825, 0.7732, 0.4232], ["Nb", 0.409, 0.5279, 0.3772], ["Nb", 0.1241, 0.637, 0.7598], ["O", 0.6508, 0.7481, 0.3314], ["N", 0.5965, 0.2608, 0.4161], ["O", 0.5336, 0.3081, 0.9527], ["O", 0.84, 0.8734, 0.9571], ["Ca", 0.1458, 0.4123, 0.3956], ["Ca", 0.4311, 0.4335, 0.0675], ["Ca", 0.9102, 0.9371, 0.602], ["O", 0.1517, 0.7565, 0.6822], ["Ca", 0.2642, 0.1529, 0.8804], ["O", 0.3183, 0.4394, 0.4619], ["Ca", 0.5428, 0.2021, 0.5932], ["Ca", 0.5382, 0.0557, 0.2459], ["Ca", 0.3419, 0.6729, 0.9389], ["O", 0.7096, 0.4711, 0.3533], ["O", 0.3745, 0.1958, 0.5418], ["O", 0.2173, 0.0155, 0.4424], ["O", 0.7865, 0.8033, 0.5594], ["Ca", 0.1297, 0.3567, 0.8817], ["Nb", 0.717, 0.0915, 0.7862], ["N", 0.1425, 0.7445, 0.2038], ["O", 0.4905, 0.5483, 0.9265], ["Ca", 0.0867, 0.8985, 0.3227], ["O", 0.62, 0.5114, 0.1114], ["N", 0.3413, 0.6599, 0.3298], ["O", 0.4688, 0.907, 0.313], ["Ca", 0.3354, 0.3766, 0.6353], ["O", 0.8251, 0.36, 0.1324], ["Ca", 0.6598, 0.9006, 0.9573], ["N", 0.8921, 0.606, 0.1321], ["O", 0.2496, 0.0066, 0.7324], ["Ca", 0.9695, 0.1429, 0.4581], ["O", 0.5525, 0.9577, 0.0882], ["O", 0.4441, 0.0859, 0.9029], ["O", 0.0775, 0.1794, 0.9234], ["Ca", 0.7353, 0.6038, 0.2461], ["Ca", 0.6486, 0.9227, 0.5906], ["Ca", 0.5787, 0.3912, 0.8064], ["Ca", 0.706, 0.6484, 0.4855], ["N", 0.4455, 0.427, 0.265], ["O", 0.28, 0.323, 0.0118], ["O", 0.9279, 0.8585, 0.2332], ["Ca", 0.8486, 0.4861, 0.7514], ["O", 0.5247, 0.5844, 0.4655], ["Ca", 0.5454, 0.8025, 0.1842], ["Ca", 0.6275, 0.4282, 0.5115], ["O", 0.6386, 0.2154, 0.7582], ["O", 0.9679, 0.3439, 0.77], ["Nb", 0.1922, 0.1461, 0.3496], ["Nb", 0.2801, 0.6894, 0.1886], ["O", 0.1321, 0.2434, 0.468], ["O", 0.8403, 0.025, 0.4096], ["Nb", 0.935, 0.4629, 0.1377], ["Nb", 0.713, 0.1571, 0.4117], ["Ca", 0.1541, 0.9056, 0.5787], ["Ca", 0.4053, 0.0138, 0.4498], ["O", 0.5107, 0.3803, 0.6455], ["O", 0.2039, 0.273, 0.7302], ["O", 0.9805, 0.6077, 0.7368], ["O", 0.8615, 0.6397, 0.3915], ["O", 0.3535, 0.8345, 0.8733], ["Ca", 0.645, 0.3443, 0.2388], ["O", 0.1561, 0.6915, 0.8983], ["Ca", 0.0061, 0.1521, 0.755], ["O", 0.778, 0.5135, 0.5888], ["Ca", 0.0083, 0.6583, 0.3037], ["O", 0.2098, 0.2829, 0.2633], ["O", 0.9199, 0.0845, 0.0555], ["Ca", 0.4077, 0.2803, 0.3838], ["O", 0.3741, 0.77, 0.104], ["O", 0.038, 0.4708, 0.257], ["O", 0.7123, 0.1328, 0.2594], ["Nb", 0.9352, 0.9785, 0.929], ["Ca", 0.174, 0.8844, 0.8442], ["O", 0.9903, 0.9507, 0.7871], ["N", 0.0739, 0.087, 0.2785], ["Ca", 0.3819, 0.9356, 0.0272], ["O", 0.7753, 0.0541, 0.6535], ["Ca", 0.9068, 0.2485, 0.9819], ["O", 0.8264, 0.2561, 0.4615], ["O", 0.0312, 0.4954, 0.5095], ["O", 0.0275, 0.4084, 0.0263], ["O", 0.0602, 0.9203, 0.9938], ["O", 0.2028, 0.5065, 0.7313], ["Ca", 0.8709, 0.0348, 0.2216], ["Ca", 0.2194, 0.1362, 0.6073], ["Ca", 0.9818, 0.7708, 0.08], ["Ca", 0.3283, 0.2038, 0.1406], ["O", 0.7129, 0.5072, 0.8769], ["Ca", 0.8205, 0.8349, 0.3778], ["O", 0.347, 0.1204, 0.3016], ["Nb", 0.5441, 0.164, 0.9875], ["O", 0.4685, 0.8912, 0.5732], ["O", 0.0211, 0.8202, 0.473], ["Nb", 0.6278, 0.579, 0.984], ["Ca", 0.8661, 0.4434, 0.4376], ["Ca", 0.4201, 0.9365, 0.7485], ["O", 0.6359, 0.7275, 0.0181], ["O", 0.6785, 0.1021, 0.9562], ["Ca", 0.076, 0.3846, 0.6401], ["O", 0.6156, 0.0577, 0.4794], ["O", 0.628, 0.9657, 0.7801]]}, "run_times": ["r²SCAN and HSE06 on the channel's crystal in our DFT code (8 atoms): 8 s on 16 vCPUs (Intel Xeon).", "melt, quench and vibrations of the glass with PET-MAD, 6 runs (112 atoms): 1,343 to 2,165 s each on 4 vCPUs (AMD EPYC, Intel Xeon).", "r²SCAN relaxation of the glass in our DFT code, 6 runs (112 atoms): 249 to 1,914 s each on 16 vCPUs (AMD EPYC, Intel Xeon).", "levels of the glass in our DFT code, once with HSE06 and twice with dielectric-dependent PBE0, 6 runs (112 atoms): 320 to 601 s each on 16 vCPUs (AMD EPYC, Intel Xeon).", "melt and quench of the insulator on the channel with PET-MAD, 10 runs (280 atoms): 1,275 to 2,240 s each on 16 vCPUs (AMD EPYC).", "r²SCAN relaxation of the stack in our DFT code, 10 runs (376 atoms): 302 to 714 s each on 16 vCPUs (AMD EPYC, Intel Xeon)."]}